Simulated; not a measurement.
{"formula": "Sr3Pa2PuAs6", "space_group": "C2/m", "property": "magnetic ground state among collinear orders", "method": {"name": "r²SCAN+rVV10", "program": "dft", "known_error": "On compounds of Ce, Yb and the actinides in our tests, it told rightly whether a magnet has a net moment or is an antiferromagnet in 29 of 41, and gave moments to 30 of 43 that have no magnetic order."}, "notes": ["The moments are spins alone, and a site's is that within a sphere whose radius is about 0.4 of its atom's shortest bond.", "A label such as As1 counts that element's sites, in the structure's order.", "The values with spin–orbit coupling rest on a further run, with no atom moved and the spins started along c. All the others leave it out. A small change in an actinide's spin doesn't show that the coupling matters little.", "The polarisation is averaged over about 0.1 eV.", "Few compounds of Pa have been made, so a missing competing phase is likelier than usual.", "A partly filled 5f shell has several states in r²SCAN, and a calculation can end in one that is up to 0.1 eV per atom above the lowest, with another gap and another ranking of the magnetic orders. In our tests, r²SCAN's volumes for metals with moments on uranium, plutonium or americium ran from 6% too small to 15% too large.", "The moments on protactinium and plutonium are the spins alone, without the orbital moment, which opposes the spin and is usually as large or larger. The real moments on protactinium and plutonium, and their order, may be quite different, and in many such metals they vanish. With five 5f electrons plutonium's real moment is about 1 μB at most, and with six it is zero, so a larger spin here doesn't mean a larger real moment.", "r²SCAN+rVV10 can give a metal moments that are too large, or that the real one lacks, and can choose the wrong order."], "caution": "Some of these results are doubtful; see the notes after them.", "structure": {"cell": {"a": 7.372, "b": 12.774, "c": 7.499, "beta": 109.15}, "sites": [["Sr", "2a", 0, 0, 0], ["Sr", "4g", 0, 0.3355, 0], ["Pa", "4h", 0, 0.167, 0.5], ["Pu", "2d", 0, 0.5, 0.5], ["As", "4i", 0.2301, 0, 0.7205], ["As", "8j", 0.2449, 0.3285, 0.7204]], "relaxed_in": "r²SCAN+rVV10", "starting_structure": "a calculated one from the Alexandria database"}, "values": {"magnetic_order": "ferromagnetic", "kind_of_order_is_decided_in_this_method": true, "net_moment_μB_per_formula_unit": 5.95, "magnetisation_T": 0.21, "site_moments_μB": {"Pa": 0.37, "Pu": 4.85, "As1": -0.04, "As2": -0.04}, "spin_polarisation_at_fermi_level_percent": 89, "with_spin_orbit": {"sizes_of_spin_moments_μB": {"Pa": 0.27, "Pu": 4.64}, "net_spin_moment_μB_per_formula_unit": 5.58}, "without_it_on_the_same_k_points": {"sizes_of_spin_moments_μB": {"Pa": 0.37, "Pu": 4.85}, "net_spin_moment_μB_per_formula_unit": 5.92}, "list_of_orders": [{"order": "parallel spins", "energy_meV_per_magnetic_atom": 0}, {"order": "spins opposed in none of the Pu–Pu pairs at 7.37 Å and all at 7.50 Å", "energy_meV_per_magnetic_atom": 10.6}, {"order": "spins opposed in 1/3 of the Pu–Pu pairs at 7.37 Å and none at 7.50 Å", "energy_meV_per_magnetic_atom": 13.2}, {"order": "spins opposed in 2/3 of the Pu–Pu pairs at 7.37 Å and none at 7.50 Å", "energy_meV_per_magnetic_atom": 29}]}, "ground_state": {"method": "r²SCAN+rVV10", "program": "dft", "energy_above_hull_meV_per_atom": 11}, "notes_on_the_results": {"notes": ["By their coarse meshes of k-points, the list's energies can be several meV off.", "This is the lowest state found from seven collinear starts. The list's distances and energies, per Pu, are from rougher runs with fewer k-points, on the structure relaxed from parallel spins. With the full k-points, and relaxed only where that promised a gain, the best other state lies 17.7 meV per Pu higher. The list leaves out further states, from +31 up.", "The ground state's Fermi level lies about 0.3 eV above a gap of about 0.3 eV, with 1 electron between them for every 12 atoms. It isn't a half-metal: the minority spin has a gap of 1.02 eV, but the Fermi level lies 0.08 eV above it. DFT can miss strong correlation in the 5f bands of protactinium and plutonium, so the real states at the Fermi level may be quite different.", "Spin–orbit coupling takes the ground state's density of states at the Fermi level from 0.59 to 0.74 per eV per atom."]}}